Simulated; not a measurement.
{"formula": "Rb2Li14Pb3O14", "space_group": "Immm", "property": "point defect", "of": {"defect": "Al on Pb's site", "site": ["Pb", "2c", 0.5, 0.5, 0]}, "method": {"name": "HSE06 supercell at one k-point, with the atoms held where r²SCAN left them after a search in PBEsol, and corrected for its size", "program": "VASP 6.6.1, with our DFT code for the band gap and the permittivities, and pydefect 0.10.1 for the correction", "known_error": "Only two deep acceptors' levels were checked, which were 0.06 and 0.13 eV deeper than measured; it binds localised holes less deeply than our study in r²SCAN, by up to 2 eV in the widest gaps."}, "notes": ["This Al has no valence electron left to give once the defect's charge is −1, so at +1 the further holes are on the host's atoms. Only the nearest neighbours are listed, so longer bonds may be left out.", "In such a compound of Pb, HSE06's gap may be too wide as well as too narrow, and the levels' depths err with it.", "The remaining notes are on the crystal's structure and ground state.", "The gap in r²SCAN is typically 20 to 30% too narrow, by our tests."], "caution": "Some of these results are doubtful; see the notes after them.", "values": {"host_band_gap_eV": 3.42, "stable_charges": null, "transition_levels": [{"charges": "+2/+1", "above_valence_band_eV": null, "below_conduction_band_eV": null}, {"charges": "+1/0", "above_valence_band_eV": null, "below_conduction_band_eV": null}, {"charges": "0/-1", "above_valence_band_eV": 1.1, "below_conduction_band_eV": 2.33}]}, "structure": {"cell": {"a": 7.27, "b": 7.958, "c": 12.837}, "sites": [["Rb", "4e", 0.2671, 0, 0], ["Li", "4g", 0, 0.3421, 0], ["Li", "8l", 0, 0.3547, 0.2688], ["Li", "16o", 0.2273, 0.344, 0.1345], ["Pb", "2c", 0.5, 0.5, 0], ["Pb", "4i", 0, 0, 0.228], ["O", "4f", 0.2048, 0.5, 0], ["O", "8l", 0, 0.187, 0.3728], ["O", "8l", 0, 0.2184, 0.1289], ["O", "8m", 0.2915, 0, 0.2497]], "relaxed_in": "r²SCAN", "starting_structure": "a calculated one from the Materials Project"}, "ground_state": {"method": "r²SCAN", "program": "our DFT code", "energy_above_hull_meV_per_atom": 0, "magnetic_order": "none"}, "notes_on_the_results": {"notes": ["Charges from +3 to −1 were calculated, in a supercell of 132 atoms whose images lie 10.8 Å apart. There, at one mean-value k-point, away from Γ, VASP relaxed 17 defect structures with PBEsol, and then, with r²SCAN, the best at each charge that the defect held. A relaxation stops, often at its first step in the second functional, once it is predicted to gain under 4 meV more in the first or 8 meV in the second, and that gain is counted. One that runs out of steps may have up to 50 meV left. The size correction (after Kumagai and Oba) uses a static permittivity of 8.5 to 14.4 by axis. Of two sites it is on the one that is lowest at a charge of −1, by 0.27 eV in PBEsol. Its other charges were started only there, and on another site its levels may differ.", "VASP then ran HSE06 on five of the defect's structures and on the perfect cell, with the atoms held. Those are the states that were stable in r²SCAN or might become so, and the hybrid hasn't tested any other charge. The valence-band top is the perfect cell's highest level, moved by r²SCAN's step from its k-point to the true top, and the gap of 3.4 eV is HSE06's by our DFT code. These values leave out spin–orbit coupling, which widens the ground state's gap by 0.02 eV.", "The study in r²SCAN has these doubts. The closed shell at a charge of +1 came out unstable beside a stable open one, from whose structure it wasn't started. So a lower form or spin of it may have been missed, and its energy and levels aren't settled. By this method a hole also traps itself in the perfect crystal, by 0.61 eV, so no more than the rest of its depth binds it to the defect. The hybrid ran only on its structures, so a level beside a charge of +1 isn't settled here either.", "As the Fermi level rises through the gap, the defect's charge seems to go from +2 to +1, then 0, then −1. (+2/+1) isn't settled, and came out 0.28 eV above the valence-band top and 3.15 eV below the conduction-band bottom. (+1/0) isn't settled, and came out 0.99 eV above the valence-band top and 2.44 eV below the conduction-band bottom. (0/−1) lies 1.10 eV above the valence-band top and 2.33 eV below the conduction-band bottom.", "Counting from the valence-band top, the study from r²SCAN's energies, in the same gap, has (+2/0) unsettled at 0.26 eV; (0/−1) at 1.58 eV. That study's energy at a charge of 0 isn't plain r²SCAN's, whose self-interaction tends to spread a carrier. The trapped hole's energy is taken from its orbital, as calculated in the same structure without that carrier. Not all of that study's levels are settled.", "At a charge of −1, it has 6 O at 1.97 to 2.04 Å, where Pb had 6 O at 2.15 to 2.21 Å. At a charge of 0, with one unpaired electron and 86% of the atoms' spin on two O, it has 6 O at 1.95 to 2.03 Å, where Pb had 6 O at 2.15 to 2.21 Å. At a charge of +1, it has 6 O at 1.84 to 2.06 Å, where Pb had 6 O at 2.15 to 2.21 Å, and lies 0.3 Å off the site, and 2 O atoms have moved 0.8 Å off their sites, and two O have formed a bond of 1.55 Å. At a charge of +2, with one unpaired electron and 56% of the atoms' spin on one O, it has 6 O at 1.82 to 2.11 Å, where Pb had 6 O at 2.15 to 2.21 Å, and lies 0.3 Å off the site, and one O atom has moved 1.1 Å off its site, and two O have formed a bond of 1.50 Å.", "With self-interaction taken out, the study in r²SCAN traps a hole 1.58 eV from the valence-band top, at a charge of 0. Methods can differ by half an eV or more on such a carrier, even on one structure.", "That near the valence-band top, and at so high a charge, (+2/+1) may not lie in the gap at all, given the error of the correction for the cell's size."]}, "run_times": {"this_property": ["Our DFT code, r²SCAN single point (33 atoms, 32 k-points): 19 s on 4 vCPUs (AMD EPYC).", "Our DFT code, HSE06 single point with band energies (33 atoms, 32 k-points, bands at 2 k-points): 2.3 min on 16 vCPUs (AMD EPYC).", "Our DFT code, r²SCAN single point with band energies (33 atoms, 4×4×4 k-mesh, bands at 4 k-points): 7 s on 16 vCPUs (AMD EPYC).", "Our DFT code, r²SCAN DFPT Γ-point phonons, permittivity and Born charges with their ground state (33 atoms, 48 k-points, further k-points of its own for the field's response): 89 s on 16 vCPUs (AMD EPYC).", "pydefect, finite-size charge corrections, 29 runs: 2 to 7 s each on 4 vCPUs (AMD EPYC), summing to 81 s.", "Its runs, timed or not, include those on the perfect crystal, and the semilocal search for the defect's structures."]}}